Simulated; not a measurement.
{"formula": "Cu2Mn(AsO4)2", "space_group": "P-1", "property": "magnetic ground state among collinear orders", "method": {"name": "r²SCAN+U (U = 1.7 eV on Mn)", "program": "dft", "known_error": "On oxides and halides with a U in our tests, it told rightly whether a magnet has a net moment or is an antiferromagnet in 158 of 184, missed measured ordered moments by 0.3 μB on average, and gave an order to 10 of 11 that really have none. Its competing phases and elements may have used one too. Put on one zero, their energies agreed within 0.13 meV per atom in nine of ten, but about one magnetic run in fifty ended in another state."}, "notes": ["The moments are spins alone, and a site's is that within a sphere whose radius is about 0.4 of its atom's shortest bond.", "A label such as O2 counts that element's sites, in the structure's order.", "r²SCAN binds monovalent Cu in oxides too weakly against divalent Cu and the metal, by about 0.1 eV for each Cu atom in our test against measurement. So it makes Cu₂O unstable against CuO and Cu, though the real one is stable."], "caution": "Some of these results are doubtful; see the notes after them.", "values": {"magnetic_order": "antiferromagnetic", "kind_of_order_is_decided_in_this_method": true, "net_moment_μB_per_formula_unit": 0.0, "site_moments_μB": {"Cu": [0.67, -0.67], "Mn": [4.2, -4.2], "O2": [0.05, -0.05]}, "list_of_orders": [{"order": "the ground state's order (spins opposed in all of the Cu–Cu pairs at 3.21 Å, all of the Cu–Mn pairs at 3.22 Å and all at 4.17 Å)", "energy_meV_per_magnetic_atom": -35}, {"order": "spins opposed in none of the Cu–Cu pairs at 3.21 Å, all of the Cu–Mn pairs at 3.22 Å and none at 4.17 Å", "energy_meV_per_magnetic_atom": -25}, {"order": "Cu opposed to Mn (spins opposed in none of the Cu–Cu pairs at 3.21 Å, all of the Cu–Mn pairs at 3.22 Å and all at 4.17 Å)", "energy_meV_per_magnetic_atom": -24}, {"order": "parallel spins", "energy_meV_per_magnetic_atom": 0}]}, "structure": {"cell": {"a": 5.432, "b": 5.225, "c": 6.318, "alpha": 77.08, "beta": 90.7, "gamma": 64.61}, "sites": [["Cu", "2i", 0.2898, 0.2472, 0.2964], ["Mn", "1a", 0, 0, 0], ["As", "2i", 0.3356, 0.4037, 0.778], ["O", "2i", 0.0943, 0.7528, 0.7043], ["O", "2i", 0.2492, 0.2195, 0.0018], ["O", "2i", 0.3475, 0.6118, 0.1784], ["O", "2i", 0.3592, 0.1948, 0.6022]], "relaxed_in": "r²SCAN+U (U = 1.7 eV on Mn)", "starting_structure": "a calculated one from the Open Quantum Materials Database"}, "ground_state": {"method": "r²SCAN+U", "program": "dft", "energy_above_hull_meV_per_atom": 32}, "notes_on_the_results": {"notes": ["By their coarse meshes of k-points, the list's energies can be several meV off.", "The crystal's relaxation moved far from the starting structure.", "Another structure of this formula, one from OQMD in space group P1, lies 6 meV per atom below the crystal.", "Spins are opposed in all of the Cu–Cu pairs at 3.21 Å and in all of the Cu–Mn pairs at 3.23 Å. The spins form alternating (001) layers, 1.8 to 2.5 Å apart.", "This is the lowest state found from 16 collinear starts. The list's distances and energies, per Cu or Mn atom, are from rougher runs with fewer k-points, on the structure relaxed from parallel spins. With the two compared states relaxed and with the full k-points, this state lies 37 meV per Cu or Mn atom below parallel spins. The list leaves out further states, from −24 up.", "The crystal has moments on Cu, which has no U, and in our tests on such compounds the gap in r²SCAN+U was typically a third of HSE06's."]}}